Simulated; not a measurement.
{"material": "amorphous Nb₀.₈Zr₀.₂O₂.₄ on monolayer WSe₂", "family": "amorphous insulators on monolayer channels", "design": {"channel": "WSe2", "host": "Nb", "guest": "Zr", "share": 0.2, "nitrogen": 0}, "what": "one cell of amorphous Nb₀.₈Zr₀.₂O₂.₄", "formula": "Nb24Zr6O72", "method": "Quenched from the melt with the learned potential PET-MAD, which also gave the vibrations, and relaxed with its cell in r²SCAN (our DFT code). The gap with vibrations is from one snapshot, so its difference from the gap at rest is noisy. A gap is at Γ. It passes over one filled level for every 20 anions, and up to as many empty ones that are spread over fewer than ten atoms. Our DFT code is version 0.2.0, and VASP is version 6.6.1, in our patched build r10. PET-MAD gives forces in two ways, as the gradient of its energy and by a quicker direct prediction, which needn't agree with it. This cell was quenched with the gradient, and the glasses in the method's own check against measurements with the direct forces. The optical permittivity is from r²SCAN in VASP.", "check_against_measurements": {"summary": "This method failed its check, against 20 barriers for holes by photoemission on MoS₂ and WS₂ of one or more layers. A change of insulator was 1.31 eV off (root mean square), where 0.5 was allowed and predicting no change gives 1.28. The values were 1.0 eV off, and the worst, one each of TiO₂ and ZnO, 2.5 eV. Three changes of channel on silica were 0.95 eV off, against 0.57. Six conduction edges by internal photoemission were from 0.4 eV too low to 1.4 eV too high. These figures are from before hydrogen was tethered to the anions in the melt. The channel's gap, which the barrier for electrons subtracts, is unchecked, as are the density, the permittivity and the bonds.", "properties": {}}, "caveats": ["By our own rule, a cell is partly crystallised if its cations' strongest Bragg peak is over half a perfect crystal's. Glassy ones have 0.15 to 0.4 of it, and some lie between.", "The hybrid's gaps of these glasses can miss those of real films by about 2 eV either way. Silica's is 9.9 eV against a measured 8.9 (Afanas'ev and Stesmans, 2000)."], "quench_ps": 13.8, "partly_crystallised": false, "density_g_cm3": 3.803, "optical_permittivity_zz": 3.812, "gap_ev": {"r2scan": 3.551, "hse06": 4.599, "dielectric_dependent_pbe0": 5.476, "dielectric_dependent_pbe0_with_vibrations": 5.184}, "cations": {"Nb": {"anions_around": 5.333, "median_bond_angstrom": 1.944}, "Zr": {"anions_around": 5.667, "median_bond_angstrom": 2.098}}, "largest_force_left_ev_angstrom": 0.048, "structure_from_learned_potential": {"lattice_angstrom": [[12.023, 0.0, 0.0], [0.0, 12.023, 0.0], [0.0, 0.0, 12.023]], "sites_fractional": [["O", 0.4313, 0.216, 0.8598], ["O", 0.6674, 0.1038, 0.4869], ["O", 0.1918, 0.176, 0.1628], ["O", 0.6885, 0.7921, 0.9804], ["Zr", 0.4007, 0.6682, 0.7572], ["O", 0.1032, 0.7677, 0.7917], ["O", 0.8083, 0.9139, 0.1801], ["O", 0.4582, 0.8009, 0.6506], ["O", 0.6925, 0.34, 0.7009], ["Zr", 0.837, 0.8507, 0.0213], ["Nb", 0.944, 0.9253, 0.2633], ["Nb", 0.4153, 0.4543, 0.1125], ["O", 0.633, 0.0329, 0.0593], ["O", 0.9373, 0.17, 0.0678], ["Nb", 0.0159, 0.6564, 0.8505], ["O", 0.6852, 0.5467, 0.6894], ["O", 0.0924, 0.9813, 0.2113], ["Nb", 0.3528, 0.373, 0.8342], ["O", 0.2507, 0.4647, 0.166], ["O", 0.9586, 0.0907, 0.5049], ["O", 0.2396, 0.2818, 0.7673], ["O", 0.4393, 0.595, 0.0739], ["O", 0.1655, 0.6778, 0.1444], ["O", 0.108, 0.195, 0.9389], ["Nb", 0.2684, 0.0454, 0.211], ["O", 0.4029, 0.0494, 0.6552], ["Nb", 0.9955, 0.9944, 0.6397], ["Nb", 0.133, 0.7689, 0.4656], ["O", 0.5924, 0.4665, 0.4709], ["O", 0.0404, 0.6646, 0.5356], ["O", 0.4561, 0.4378, 0.2691], ["O", 0.4794, 0.9705, 0.9058], ["O", 0.6028, 0.1079, 0.7397], ["O", 0.019, 0.51, 0.2441], ["Zr", 0.802, 0.4527, 0.7644], ["Nb", 0.1181, 0.5238, 0.1255], ["O", 0.5495, 0.3902, 0.0696], ["Nb", 0.9174, 0.4015, 0.3216], ["Nb", 0.0586, 0.2441, 0.1085], ["Zr", 0.7849, 0.0966, 0.1133], ["O", 0.5465, 0.2904, 0.5646], ["O", 0.4887, 0.3972, 0.7583], ["Nb", 0.6609, 0.1932, 0.627], ["O", 0.902, 0.0859, 0.2607], ["O", 0.0839, 0.5837, 0.9658], ["Zr", 0.004, 0.5052, 0.5705], ["Nb", 0.5023, 0.9611, 0.0696], ["Nb", 0.8112, 0.0935, 0.3973], ["Nb", 0.5784, 0.6852, 0.0071], ["O", 0.256, 0.9049, 0.6808], ["O", 0.7302, 0.2469, 0.0852], ["O", 0.8951, 0.4995, 0.4411], ["O", 0.8394, 0.0002, 0.9796], ["O", 0.3524, 0.0813, 0.3294], ["O", 0.341, 0.379, 0.9878], ["O", 0.8708, 0.9408, 0.6797], ["O", 0.6944, 0.0924, 0.2861], ["O", 0.012, 0.2919, 0.2517], ["O", 0.8022, 0.4205, 0.2246], ["O", 0.2704, 0.6724, 0.6422], ["O", 0.2727, 0.883, 0.2053], ["O", 0.0706, 0.8845, 0.558], ["Nb", 0.4522, 0.0809, 0.8014], ["Nb", 0.2132, 0.8842, 0.8251], ["O", 0.6695, 0.582, 0.0719], ["Zr", 0.7156, 0.4076, 0.0719], ["O", 0.4502, 0.5603, 0.6201], ["O", 0.2329, 0.6325, 0.4265], ["O", 0.4956, 0.8069, 0.0801], ["O", 0.2752, 0.0491, 0.8444], ["O", 0.0355, 0.348, 0.4813], ["O", 0.9051, 0.732, 0.915], ["O", 0.5203, 0.9744, 0.2371], ["O", 0.0606, 0.3904, 0.0524], ["O", 0.9466, 0.5625, 0.7395], ["O", 0.8523, 0.2538, 0.4172], ["O", 0.8139, 0.1819, 0.6327], ["O", 0.1663, 0.4757, 0.6002], ["O", 0.0565, 0.8101, 0.339], ["O", 0.3592, 0.4115, 0.4797], ["Nb", 0.9548, 0.2462, 0.5629], ["Nb", 0.4865, 0.3711, 0.4057], ["O", 0.5311, 0.6479, 0.8646], ["O", 0.3699, 0.0519, 0.0933], ["O", 0.4913, 0.9677, 0.4682], ["O", 0.8577, 0.9377, 0.3985], ["Nb", 0.3839, 0.9071, 0.5743], ["O", 0.7893, 0.4335, 0.9228], ["Nb", 0.2867, 0.5529, 0.5462], ["Nb", 0.1555, 0.1506, 0.8086], ["O", 0.0787, 0.0, 0.7835], ["Nb", 0.143, 0.8308, 0.133], ["O", 0.1634, 0.8802, 0.9911], ["O", 0.0508, 0.1743, 0.6747], ["O", 0.9144, 0.375, 0.6569], ["O", 0.2773, 0.8499, 0.4726], ["Nb", 0.5351, 0.0665, 0.3559], ["O", 0.318, 0.5214, 0.8073], ["O", 0.9785, 0.8185, 0.133], ["O", 0.3246, 0.7841, 0.8562], ["Nb", 0.5734, 0.4524, 0.6342], ["O", 0.5116, 0.2244, 0.352]]}, "structure_after_r2scan": {"lattice_angstrom": [[12.076, 0.032, -0.194], [0.032, 12.1, 0.302], [-0.194, 0.302, 11.751]], "sites_fractional": [["O", 0.4324, 0.2117, 0.8635], ["O", 0.6763, 0.1062, 0.4923], ["O", 0.1886, 0.1763, 0.1697], ["O", 0.6877, 0.7946, 0.9822], ["Zr", 0.3992, 0.662, 0.756], ["O", 0.1046, 0.772, 0.7868], ["O", 0.8081, 0.9222, 0.1736], ["O", 0.4577, 0.8013, 0.6557], ["O", 0.6977, 0.3383, 0.703], ["Zr", 0.8346, 0.8609, 0.0119], ["Nb", 0.945, 0.9286, 0.2601], ["Nb", 0.4133, 0.4568, 0.1043], ["O", 0.6276, 0.0304, 0.0568], ["O", 0.9215, 0.1916, 0.0597], ["Nb", 0.0088, 0.6665, 0.8426], ["O", 0.6833, 0.5444, 0.6912], ["O", 0.0826, 0.988, 0.2055], ["Nb", 0.3516, 0.3637, 0.8363], ["O", 0.2537, 0.4683, 0.1666], ["O", 0.9555, 0.0916, 0.5096], ["O", 0.2363, 0.278, 0.7712], ["O", 0.4307, 0.5979, 0.0589], ["O", 0.1602, 0.6774, 0.1486], ["O", 0.106, 0.1827, 0.9471], ["Nb", 0.2686, 0.0459, 0.2126], ["O", 0.406, 0.0536, 0.6553], ["Nb", 0.0026, 0.9864, 0.6403], ["Nb", 0.1402, 0.7688, 0.4685], ["O", 0.5889, 0.4675, 0.47], ["O", 0.0462, 0.6649, 0.537], ["O", 0.467, 0.4363, 0.261], ["O", 0.4739, 0.961, 0.9082], ["O", 0.6079, 0.1072, 0.7506], ["O", 0.0203, 0.5044, 0.2401], ["Zr", 0.8066, 0.4516, 0.7643], ["Nb", 0.1187, 0.5238, 0.1233], ["O", 0.5417, 0.3982, 0.0483], ["Nb", 0.9189, 0.3983, 0.3229], ["Nb", 0.0524, 0.2453, 0.1083], ["Zr", 0.7796, 0.1013, 0.1048], ["O", 0.5482, 0.2878, 0.5672], ["O", 0.4892, 0.3934, 0.7594], ["Nb", 0.6661, 0.1922, 0.6339], ["O", 0.8979, 0.0916, 0.2577], ["O", 0.0773, 0.5894, 0.9629], ["Zr", 0.006, 0.5054, 0.5691], ["Nb", 0.5018, 0.9557, 0.0794], ["Nb", 0.8151, 0.0919, 0.3971], ["Nb", 0.5774, 0.6879, 0.0087], ["O", 0.2603, 0.9105, 0.6816], ["O", 0.7078, 0.2463, 0.0851], ["O", 0.8972, 0.5032, 0.4353], ["O", 0.8315, 0.0129, 0.9686], ["O", 0.3571, 0.0789, 0.3319], ["O", 0.33, 0.3717, 0.9901], ["O", 0.881, 0.9274, 0.6796], ["O", 0.6923, 0.0896, 0.2865], ["O", 0.0109, 0.2905, 0.253], ["O", 0.8, 0.414, 0.2236], ["O", 0.2681, 0.6741, 0.631], ["O", 0.2619, 0.8838, 0.2223], ["O", 0.077, 0.8841, 0.5545], ["Nb", 0.4549, 0.0789, 0.804], ["Nb", 0.2198, 0.8809, 0.8291], ["O", 0.6638, 0.5807, 0.0794], ["Zr", 0.7084, 0.4065, 0.07], ["O", 0.4494, 0.5621, 0.6165], ["O", 0.234, 0.6366, 0.4154], ["O", 0.5012, 0.8016, 0.0929], ["O", 0.2781, 0.0457, 0.8481], ["O", 0.0326, 0.3493, 0.4807], ["O", 0.9029, 0.7459, 0.9048], ["O", 0.5196, 0.9729, 0.2446], ["O", 0.0669, 0.3896, 0.0491], ["O", 0.9428, 0.5667, 0.7347], ["O", 0.8514, 0.2548, 0.4187], ["O", 0.8196, 0.183, 0.6434], ["O", 0.1698, 0.4738, 0.5937], ["O", 0.0595, 0.811, 0.3355], ["O", 0.3606, 0.414, 0.4739], ["Nb", 0.9533, 0.2464, 0.5682], ["Nb", 0.4868, 0.3697, 0.4065], ["O", 0.5358, 0.6523, 0.861], ["O", 0.3662, 0.0453, 0.0929], ["O", 0.5034, 0.9694, 0.479], ["O", 0.8649, 0.9392, 0.4003], ["Nb", 0.386, 0.911, 0.5751], ["O", 0.7921, 0.4355, 0.9265], ["Nb", 0.2888, 0.553, 0.5398], ["Nb", 0.1557, 0.1449, 0.8154], ["O", 0.0824, 0.9944, 0.79], ["Nb", 0.1394, 0.8286, 0.1401], ["O", 0.17, 0.8782, 0.9951], ["O", 0.0563, 0.1691, 0.6743], ["O", 0.9207, 0.3741, 0.6614], ["O", 0.2822, 0.8543, 0.4712], ["Nb", 0.5406, 0.0688, 0.3603], ["O", 0.3199, 0.5134, 0.8007], ["O", 0.9753, 0.8242, 0.1288], ["O", 0.323, 0.7707, 0.8589], ["Nb", 0.5725, 0.4507, 0.6375], ["O", 0.5119, 0.2236, 0.3538]]}, "run_times": ["r²SCAN and HSE06 on the channel in our DFT code, 2 runs (3 to 12 atoms): 24 to 45 s each on 16 vCPUs (AMD EPYC, Intel Xeon).", "melt and quench of the film with PET-MAD, 16 runs (131 atoms): 1,866 to 2,802 s each on 4 vCPUs (AMD EPYC).", "relaxation of the sheet on the film with PET-MAD and D3, 16 runs (167 atoms): 266 to 1,051 s each on 4 vCPUs (AMD EPYC).", "r²SCAN+rVV10 relaxation of the stack in our DFT code, 16 runs (167 atoms): 84 to 233 s each on 16 vCPUs (AMD EPYC, Intel Xeon).", "melt, quench and vibrations of the glass with PET-MAD, on its energy's gradient, 6 runs (102 atoms): 3,390 to 3,576 s each on 4 vCPUs (AMD EPYC).", "r²SCAN relaxation of the glass in our DFT code, 6 runs (102 atoms): 230 to 546 s each on 16 vCPUs (AMD EPYC, Intel Xeon).", "levels of the glass in our DFT code, once with HSE06 and twice with dielectric-dependent PBE0, 6 runs (102 atoms): 256 to 378 s each on 16 vCPUs (AMD EPYC, Intel Xeon)."]}